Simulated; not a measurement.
{"formula": "MgRu2Sn", "space_group": "Fm-3m", "property": "optical response and colour of a metal", "method": {"name": "r²SCAN", "program": "dft", "known_error": "In our tests on 21 metals, its reflectance near 633 nm missed the measured one by 4 percentage points in the median, but by 19 to 28 in copper, TiN and AuAl₂, and in an earlier test by 38 in VN."}, "notes": ["The spectrum is that of independent particles, without local fields or spin–orbit coupling. The free electrons' damping isn't calculated, but taken as 0.1 eV. The transitions between bands are smeared by 0.1 eV, and their lifetimes, which would smooth peaks and dips, are left out.", "A reflectance is a flat surface's at normal incidence, and the colour is that of its mirror reflection in daylight. They and ε are means over polarisations. The film is free-standing and has that mean ε, and the sunlight is AM1.5G. The sphere is far smaller than the wavelength, and a value for a range is a mean over photon energy. The dip is the lowest clear local minimum from 390 to 750 nm, and its place is only rough.", "These are the figures of the magnetic order that is given, and can change much with that order. The plasma energy and colour can be far off if the moments are false.", "The lowest plasmon is taken as the first energy at which ε₁ rises through zero with an ε₂ under 2, or under 5 if that zero is sharp. The strongest peak of energy loss can lie far higher. Over 8 eV ε₁ often grazes zero, so the plasmon can be many eV wide, and another zero could have counted. Its energy hasn't been tested against measurement."], "caution": "The crystal's structure or ground state is in some doubt; see the notes after the results.", "values": {"unscreened_plasma_energy_of_free_electrons_eV": 6.52, "lowest_plasmon_eV": 17.94, "interband_onset_eV": null, "reflectance_percent": {"450 nm": 45, "550 nm": 42, "633 nm": 32, "650 nm": 30}, "permittivity_at_633_nm": {"ε1": 4.7, "ε2": 7.9}, "dip_in_reflectance": {"wavelength_nm": 680, "reflectance_percent": 28}, "interband_ε2": {"0.5 eV": 20, "0.75 eV": 5.6, "1 eV": 3.0, "1.25 eV": 2.3, "1.5 eV": 2.8, "2 eV": 8.2, "3 eV": 9.9, "5 eV": 3.7}, "colour_CIELAB": {"L*": 70, "a*": -8, "b*": -5, "C*": 9}, "sunlight_absorbed_by_an_opaque_piece_percent": 40, "daylight_through_a_10_nm_film_percent": 35, "absorption_of_a_small_sphere_in_water_um2_per_um3": {"400 to 700 nm": 18, "700 to 1350 nm": 13}, "mean_interband_ε2_from_800_to_2500_nm": 4.9}, "structure": {"cell": {"a": 6.289}, "sites": [["Mg", "4a", 0, 0, 0], ["Ru", "8c", 0.25, 0.25, 0.25], ["Sn", "4b", 0.5, 0.5, 0.5]], "relaxed_in": "r²SCAN", "starting_structure": "a calculated one from the Open Quantum Materials Database"}, "ground_state": {"method": "r²SCAN", "program": "dft", "energy_above_hull_meV_per_atom": 41, "magnetic_order": "ferromagnetic", "kind_of_order_is_decided_in_this_method": false}, "notes_on_the_results": {"notes": ["The mean ε₁ first rises through zero at 1.74 eV, but with an ε₂ of 5.2 that is too damped to count as a plasmon. The lowest zero that is sharp, or has little loss, is the plasmon at 17.94 eV.", "Up to 8 eV, the mean ε₂ of the transitions between bands has local peaks of 15 at 2.5 eV, 12 at 3.4 eV and 11 at 5.4 eV. It is already over 1 at 0.3 eV, the lowest energy that is looked at, so no onset is given. A clear window, in which it stays under 1 just above the plasmon, is looked for only where the plasmon lies under 5 eV.", "Between 0.5 and 5 eV, a small sphere of it in water absorbs with its most prominent peak at 4.48 eV, where its cross-section for each volume is 75 μm² per μm³ and ε is −0.77 + 4.8i. The sphere's plasmon needs ε₁ near −3.5 and a small ε₂.", "The remaining notes are on the crystal's structure and ground state.", "The magnetic order is undecided, since the lowest states are too close to rank with confidence. DFT often gives a metal weak moments that the real one lacks, so this one's may not be real."]}, "run_times": {"this_property": ["r²SCAN single point with independent-particle optics (4 atoms, 15×15×15 k-mesh, 59 bands, k·p interpolation between the k-points, spin-polarised): 52 s on 4 vCPUs (AMD EPYC)."]}}